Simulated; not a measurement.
{"formula": "Y4MgAg3", "space_group": "Pmmm", "property": "electric field gradients and quadrupole couplings", "method": {"name": "r²SCAN", "program": "dft", "known_error": "In our tests on 74 crystals, 83 quadrupole couplings of various elements lay typically 10% from the measured ones, and within 25% four times in five, though small ones can be far off."}, "notes": ["The gradients are for atoms at rest. Vzz is the tensor's principal value of largest size. A coupling is the size of eQVzz/h, for the isotope's tabulated quadrupole moment Q (Stone, IAEA, INDC(NDS)-0833, 2021). A site's number counts its element's sites in the structure's order."], "caution": "Some of these results are doubtful; see the notes after them.", "values": {"sites": {"Y1": {"Vzz_1e21_V_per_m2": 2.75, "asymmetry": 0.32}, "Y2": {"Vzz_1e21_V_per_m2": -0.29, "asymmetry": 0.48}, "Y3": {"Vzz_1e21_V_per_m2": -0.96, "asymmetry": 0.81}, "Mg": {"Vzz_1e21_V_per_m2": -0.54, "asymmetry": 0.61, "Vzz_axis": "along a", "isotope": "25Mg", "quadrupole_coupling_size_MHz": 2.6, "highest_NQR_line_MHz": 0.734}, "Ag1": {"Vzz_1e21_V_per_m2": 2.4, "asymmetry": 0.17}, "Ag2": {"Vzz_1e21_V_per_m2": 2.83, "asymmetry": 0.58}}}, "structure": {"cell": {"a": 3.68, "b": 5.181, "c": 10.332}, "sites": [["Y", "1a", 0, 0, 0], ["Y", "1c", 0, 0, 0.5], ["Y", "2r", 0, 0.5, 0.26], ["Mg", "1f", 0.5, 0.5, 0], ["Ag", "1h", 0.5, 0.5, 0.5], ["Ag", "2s", 0.5, 0, 0.2408]], "relaxed_in": "r²SCAN", "starting_structure": "a calculated one from the Alexandria database"}, "ground_state": {"method": "r²SCAN", "program": "dft", "energy_above_hull_meV_per_atom": 13, "magnetic_order": "none"}, "notes_on_the_results": {"notes": ["At Y1, Y2, Y3, Ag1 and Ag2, a coarser mesh of k-points may change the gradient by up to a quarter, or by 0.04 × 10²¹ V/m² where it is small.", "Where the asymmetry is near 1, Vzz's sign and axis say little."]}, "run_times": {"this_property": ["r²SCAN single point with electric field gradients, 2 runs (8 atoms): 11 s (936 k-points) and 20 s (2,016 k-points) on 16 vCPUs (AMD EPYC)."]}}